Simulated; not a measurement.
{"formula": "Na3Tl3SnCl8", "space_group": "R-3m", "property": "electric field gradients and quadrupole couplings", "method": {"name": "r²SCAN+rVV10", "program": "dft", "known_error": "In our tests on 74 crystals, 83 quadrupole couplings of various elements lay typically 10% from the measured ones, and within 25% four times in five, though small ones can be far off."}, "notes": ["The gradients are for atoms at rest. Vzz is the tensor's principal value of largest size. A coupling is the size of eQVzz/h, for the isotope's tabulated quadrupole moment Q (Stone, IAEA, INDC(NDS)-0833, 2021). A site's number counts its element's sites in the structure's order.", "Spin–orbit coupling is left out, which can move the gradients at and beside Tl and Sn. In our tests it moved some heavy elements' by next to nothing, and Bi's in Bi₂Se₃ by over half.", "We haven't compared a gradient at Tl with measurement, so the known error doesn't cover it.", "The remaining notes are on the crystal's structure and ground state.", "Without spin–orbit coupling, the gap in r²SCAN+rVV10 of a halide of Tl or Pb is typically about 10% too narrow.", "With spin–orbit coupling a gap in r²SCAN+rVV10 is usually too narrow, so it needn't be nearer the real one than the gap without."], "caution": "Some of these results are doubtful; see the notes after them.", "values": {"sites": {"Na": {"Vzz_1e21_V_per_m2": -0.122, "asymmetry": 0.92, "isotope": "23Na", "quadrupole_coupling_size_MHz": 0.308, "highest_NQR_line_MHz": 0.174}, "Tl": {"Vzz_1e21_V_per_m2": -6.65, "asymmetry": 0.02}, "Sn": {"Vzz_1e21_V_per_m2": 1.01, "asymmetry": 0.0}, "Cl1": {"Vzz_1e21_V_per_m2": 0.99, "asymmetry": 0.0, "Vzz_axis": "along c", "isotope": "35Cl", "quadrupole_coupling_size_MHz": 1.96, "highest_NQR_line_MHz": 0.981}, "Cl2": {"Vzz_1e21_V_per_m2": 2.27, "asymmetry": 0.5, "Vzz_axis": "towards a neighbouring Sn", "isotope": "35Cl", "quadrupole_coupling_size_MHz": 4.49, "highest_NQR_line_MHz": 2.34}}}, "structure": {"cell": {"a": 8.167, "c": 22.001}, "sites": [["Na", "9d", 0.5, 0, 0.5], ["Tl", "9e", 0.5, 0, 0], ["Sn", "3b", 0, 0, 0.5], ["Cl", "6c", 0, 0, 0.2364], ["Cl", "18h", 0.1688, 0.8312, 0.5704]], "relaxed_in": "r²SCAN+rVV10", "starting_structure": "a calculated one from the Alexandria database"}, "ground_state": {"method": "r²SCAN+rVV10", "program": "dft", "energy_above_hull_meV_per_atom": 52, "magnetic_order": "none"}, "notes_on_the_results": {"notes": ["By Löwdin's projections, Cl1's p orbital along the axis of Vzz holds 1.85 electrons, and the two across it 1.88 each on average; Cl2's p orbital along the axis of Vzz holds 1.81 electrons, and the two across it 1.87 each on average. These counts move charge from anions to cations, so they compare only between sites with like neighbours, and to about 0.03 electron. In our tests an imbalance of under 0.2 electron followed the gradient poorly.", "Where the asymmetry is near 1, Vzz's sign and axis say little."]}, "run_times": {"this_property": ["r²SCAN+rVV10 single point with electric field gradients (15 atoms, 98 k-points): 20 s on 4 vCPUs (AMD EPYC).", "r²SCAN+rVV10 single point (15 atoms, 98 k-points): 31 s on 4 vCPUs (Intel Xeon).", "Together these used 3.4 vCPU-minutes."]}}